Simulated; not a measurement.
{"formula": "Sc2CoGe2", "space_group": "C2/m", "property": "altermagnetism and spin splitting", "method": {"name": "r²SCAN", "program": "dft", "known_error": "Its classing of a given order agreed with a second analysis for all 137 antiferromagnets in our tests, so it is as sure as the calculated order and structure."}, "notes": ["The remaining notes are on the crystal's structure and ground state.", "r²SCAN puts the magnetic metals Cr, Fe and Co too low in energy beside many of their compounds, so one that has been made can seem unstable, most of all where that element is among its competing phases.", "r²SCAN can give a metal moments that are too large, or that the real one lacks, and can choose the wrong order."], "structure": {"cell": {"a": 9.941, "b": 4.045, "c": 9.596, "beta": 118.3}, "sites": [["Sc", "4i", 0.0066, 0, 0.333], ["Sc", "4i", 0.1815, 0, 0.1046], ["Co", "4i", 0.2756, 0, 0.6312], ["Ge", "4i", 0.3514, 0, 0.4261], ["Ge", "4i", 0.4808, 0, 0.1257]], "relaxed_in": "r²SCAN", "starting_structure": "a calculated one from the Materials Project"}, "values": {"is_altermagnet": false, "largest_spin_moment_within_a_sphere_μB": 0.98}, "ground_state": {"method": "r²SCAN", "program": "dft", "energy_above_hull_meV_per_atom": 12, "magnetic_order": "antiferromagnetic"}, "notes_on_the_results": {"notes": ["In the calculated order, spins are parallel out to 4.05 Å, and opposed in all of the Co–Co pairs at 4.82 Å and in all at 5.37 Å. The real crystal's pattern can be another.", "It isn't an altermagnet, since a translation takes one spin's atoms to the other's, which makes the two spins' bands the same at every k-point. None of the orders that were searched is one."]}}